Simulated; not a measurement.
{"formula": "Ba2SmInSe5", "space_group": "Cmc2_1", "property": "relaxed structure and ground state", "method": {"name": "PBE0", "program": "our DFT code", "in_general": "The crystal is relaxed with density functional theory in our DFT code, a plane-wave PAW code, using PBE0, a hybrid functional with a quarter of exact exchange, with spin. DFT starts from a learned potential's guess (PET-MAD or PET-OMat) where that lies near the starting structure, and from the starting structure too where the guess goes far. A few collinear magnetic orders are tried wherever a moment survives, and the relaxation keeps the starting symmetry unless such an order lowers it. All this is at 0 K, for perfectly ordered crystals, without zero-point energy, spin–orbit coupling, a Hubbard U or long-range dispersion forces. Here r²SCAN relaxes each crystal first and searches its magnetic orders. PBE0 then relaxes it again on a coarser k-mesh, and its energy is corrected to the usual mesh by the change that r²SCAN shows between the two. In HSE06, where we tested it, that leaves an error of about 2 meV per atom in an insulator, and up to 20 in a metal. Where both functionals give a crystal no moments and a gap of over 0.15 eV, and r²SCAN shows that the coarser mesh displaces its structure, that is corrected in the same way.", "caveats": ["Sm's empty 4f level may really lie below the conduction band, and narrow the gap.", "PBE0 is meant for wide gaps. In our tests, those that it put under 5 eV were 0.5 eV too wide on average, though ZnO's and AgCl's were a little too narrow.", "Holding 4f in the core can leave false steps in formation energy against La and Lu, which keep it in the valence. We haven't measured them in PBE0. A frozen 4f shell overstates the lanthanides' contraction. In our r²SCAN tests against measured cells, insulators' volumes were typically 2% too large with Pr or Nd and 1 to 2% too small with Dy to Tm, against 0.5% too large with Y, La or Lu.", "Our PAW files hold the 4f electrons of Sm in the core, as those of a trivalent ion, so its 4f moments and levels are left out unless a method treats that shell by name."]}, "notes": ["Sm is calculated as trivalent, with its 4f electrons held in the core, so their moment and levels are left out. Its PAW file is pslibrary's, regenerated by Quantum ESPRESSO 7.5's atomic code with an added f projector that was set by agreement with VASP."], "values": {"volume_Å3_per_atom": 30.74, "density_g_per_cm3": 5.61, "band_gap_eV": 2.69, "least_direct_gap_eV": 2.69, "magnetic_order_without_4f_moments": "none"}, "structure": {"cell": {"a": 4.307, "b": 19.123, "c": 13.436}, "sites": [["Ba", "4a", 0, 0.1168, 0], ["Ba", "4a", 0, 0.1304, 0.3655], ["Sm", "4a", 0, 0.2108, 0.6618], ["In", "4a", 0, 0.4462, 0.2444], ["Se", "4a", 0, 0.0489, 0.6331], ["Se", "4a", 0, 0.2907, 0.0189], ["Se", "4a", 0, 0.3141, 0.3126], ["Se", "4a", 0, 0.357, 0.6799], ["Se", "4a", 0, 0.4959, 0.9132]], "relaxed_in": "PBE0", "starting_structure": "a measured one from the Crystallography Open Database", "before_relaxation": {"space_group": "Cmc2_1", "cell": {"a": 4.287, "b": 18.805, "c": 13.25}, "sites": [["Ba", "4a", 0, 0.1162, 0], ["Ba", "4a", 0, 0.1312, 0.3675], ["Sm", "4a", 0, 0.2108, 0.6642], ["In", "4a", 0, 0.4486, 0.2447], ["Se", "4a", 0, 0.0481, 0.6324], ["Se", "4a", 0, 0.291, 0.0208], ["Se", "4a", 0, 0.3143, 0.3153], ["Se", "4a", 0, 0.3588, 0.6814], ["Se", "4a", 0, 0.4948, 0.9163]]}}, "measured": ["Measured at 153 K: a = 4.287 Å, b = 18.805 Å and c = 13.250 Å (Yin et al., Inorganic Chemistry, 2012; COD 4329520). The relaxed volume is 3.6% larger. In the measured cell, the relaxed fractional coordinates put every atom within 0.05 Å of its measured place."], "notes_on_the_results": {"notes": ["Relaxed Ba₂SmInSe₅: space group Cmc2_1, 18 atoms in the primitive cell, 30.74 Å³ per atom, 5.61 g/cm³", "Neighbours: Ba1 and Ba2 have 8 Se at 3.28 to 3.92 Å [more Se from 4.64 Å]. Sm has 6 Se at 2.81 to 3.12 Å [SmSe₆ octahedron, uneven bonds, angles 85 to 97°]. In has 4 Se (1 at 2.52, 2 at 2.62 and 1 at 2.69 Å) [InSe₄, with angles of 96, 103, 110 and 120°]. Se1 has 2 In at 2.62 Å (110° apart), 1 Sm at 3.12 Å and 2 Ba at 3.64 and 3.92 Å. Se2 has 2 Sm at 2.89 Å (97° apart) and 3 Ba (1 at 3.33 and 2 at 3.34 Å). Se3 has 1 In at 2.69 Å, 2 Sm at 3.00 Å and 3 Ba (2 at 3.57 and 1 at 3.58 Å). Se4 has 1 Sm at 2.81 Å and 4 Ba (2 at 3.28 and 2 at 3.30 Å). Se5 has 1 In at 2.52 Å and 4 Ba (2 at 3.30 and 2 at 3.37 Å). The shortest Sm–In distance is 3.86 Å.", "Formation energy: −1.884 eV per atom, from bcc Ba (space group Im-3m), rhombohedral Sm (space group R-3m), tetragonal In (space group I4/mmm) and trigonal Se (space group P3_121).", "Holding 4f in the core can leave false steps in formation energy against La and Lu, which keep it in the valence. We haven't measured them in PBE0. A frozen 4f shell overstates the lanthanides' contraction. In our r²SCAN tests against measured cells, insulators' volumes were typically 2% too large with Pr or Nd and 1 to 2% too small with Dy to Tm, against 0.5% too large with Y, La or Lu. Sm's empty 4f level may really lie below the conduction band, and narrow the gap.", "Magnetism: no moments. Sm's 4f moment is left out, since its 4f electrons are held in the core.", "r²SCAN had relaxed the crystal to 30.83 Å³ per atom.", "Band gap (PBE0): 2.69 eV, direct, at Γ. On this structure r²SCAN's gap is 1.61 eV, and direct. PBE0 is meant for wide gaps. In our tests, those that it put under 5 eV were 0.5 eV too wide on average, though ZnO's and AgCl's were a little too narrow."]}, "run_times": {"this_calculation": ["The learned potential PET-OMat, first guess at the structure, which DFT may not use (18 atoms): 9 s on 4 vCPUs (AMD EPYC).", "Our DFT code, r²SCAN single point, 4 runs (18 atoms): from 13 s (10 k-points) to 47 s (80 k-points) on 4 vCPUs (AMD EPYC), summing to 2.4 min.", "Our DFT code, r²SCAN relaxation (18 atoms, 20 k-points, 7 steps): 15 s on 16 vCPUs (AMD EPYC).", "Our DFT code, PBE0 relaxation (18 atoms, 10 k-points, 4 steps): 7.2 min on 16 vCPUs (AMD EPYC).", "Our DFT code, r²SCAN single point with band energies (18 atoms, 20 k-points, bands at 54 k-points): 1.8 min on 16 vCPUs (Intel Xeon).", "Our DFT code, r²SCAN single point with band energies (18 atoms, 20 k-points, bands at 5 k-points): 20 s on 4 vCPUs (AMD EPYC).", "Our DFT code, PBE0 single point (18 atoms, 20 k-points): 1.9 min on 32 vCPUs (AMD EPYC).", "Together these used 3.7 vCPU-hours."]}}